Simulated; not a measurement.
{"formula": "Ba5AuP", "space_group": "P2_1/m", "property": "electric field gradients and quadrupole couplings", "method": {"name": "r²SCAN+rVV10", "program": "dft", "known_error": "These runs use the DFT code's usual PAW data, as the ground state did."}, "notes": ["The gradients are for atoms at rest. Vzz is the tensor's principal value of largest size. A coupling is the size of eQVzz/h, for the isotope's tabulated quadrupole moment Q (Stone, IAEA, INDC(NDS)-0833, 2021). A site's number counts its element's sites in the structure's order.", "Spin–orbit coupling is left out, which can move the gradients at and beside Au. In our tests it moved some heavy elements' by next to nothing, and Bi's in Bi₂Se₃ by over half.", "The gradients are those of the magnetic state, whose order, uneven filling of the orbitals or slight distortion can give a site a gradient or an asymmetry that the structure's symmetry forbids. Where it makes a site's atoms differ, the largest is given. An NQR line leaves out the hyperfine field of that order, which would split it.", "The remaining notes are on the crystal's structure and ground state.", "r²SCAN+rVV10 can give a metal moments that are too large, or that the real one lacks, and can choose the wrong order."], "caution": "Some of these results are doubtful; see the notes after them.", "values": {"sites": {"Ba1": {"Vzz_1e21_V_per_m2": 9.45, "asymmetry": 0.44, "isotope": "137Ba", "quadrupole_coupling_size_MHz": 54.0, "highest_NQR_line_MHz": 27.8}, "Ba2": {"Vzz_1e21_V_per_m2": 4.23, "asymmetry": 0.47, "isotope": "137Ba", "quadrupole_coupling_size_MHz": 24.1, "highest_NQR_line_MHz": 12.5}, "Ba3": {"Vzz_1e21_V_per_m2": -8.18, "asymmetry": 0.38, "isotope": "137Ba", "quadrupole_coupling_size_MHz": 46.7, "highest_NQR_line_MHz": 23.9}, "Ba4": {"Vzz_1e21_V_per_m2": 3.57, "asymmetry": 0.87, "isotope": "137Ba", "quadrupole_coupling_size_MHz": 20.4, "highest_NQR_line_MHz": 11.4}, "Ba5": {"Vzz_1e21_V_per_m2": 2.02, "asymmetry": 0.83, "isotope": "137Ba", "quadrupole_coupling_size_MHz": 11.5, "highest_NQR_line_MHz": 6.38}, "Au": {"Vzz_1e21_V_per_m2": -14.8, "asymmetry": 0.24, "Vzz_axis": "at 88° to its shortest bond (to Ba)", "isotope": "197Au", "quadrupole_coupling_size_MHz": 195, "highest_NQR_line_MHz": 98.7}, "P": {"Vzz_1e21_V_per_m2": 0.8, "asymmetry": 1.0}}}, "structure": {"cell": {"a": 8.385, "b": 4.458, "c": 18.32, "beta": 89.16}, "sites": [["Ba", "2e", 0.0398, 0.25, 0.2107], ["Ba", "2e", 0.1236, 0.25, 0.5887], ["Ba", "2e", 0.4074, 0.25, 0.8039], ["Ba", "2e", 0.6053, 0.25, 0.6002], ["Ba", "2e", 0.7822, 0.25, 0.9987], ["Au", "2e", 0.6621, 0.25, 0.3258], ["P", "2e", 0.0901, 0.25, 0.8946]], "relaxed_in": "r²SCAN+rVV10", "starting_structure": "a calculated one from the Alexandria database"}, "ground_state": {"method": "r²SCAN+rVV10", "program": "dft", "energy_above_hull_meV_per_atom": 34, "magnetic_order": "ferrimagnetic"}, "notes_on_the_results": {"notes": ["By Löwdin's projections in the DFT code, Au's d orbitals hold 9.69 electrons, and dxy + dx²−y² − (dxz + dyz)/2 − dz² is −0.02, with z along the axis of Vzz. These counts move charge from anions to cations, so they compare only between sites with like neighbours, and to about 0.03 electron. A positive imbalance makes Vzz more positive, but uneven p orbitals, which aren't counted, often outweigh it.", "The gradient at Au is less sure than the known error says. Those of linear gold(I) were 11 to 38% too small, and those of square-planar gold(III) up to 1.9 mm/s off, most of all where the measured one is near zero.", "At Ba1, Ba2, Ba3, Ba4, Ba5 and P, a coarser mesh of k-points may change the gradient by up to a quarter, or by 0.04 × 10²¹ V/m² where it is small.", "Where the asymmetry is near 1, Vzz's sign and axis say little."]}, "run_times": {"this_property": ["r²SCAN+rVV10 single point with electric field gradients (14 atoms, 288 k-points, spin-polarised): 1.8 min on 16 vCPUs (Intel Xeon).", "r²SCAN+rVV10 single point with electric field gradients on a coarser k-mesh as a check (14 atoms, 140 k-points, spin-polarised): 1.8 min on 16 vCPUs (Intel Xeon).", "r²SCAN+rVV10 single point (14 atoms, 140 k-points, spin-polarised): 16 min on 16 vCPUs (AMD EPYC).", "Together these used 5.4 vCPU-hours."]}}